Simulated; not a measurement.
{"formula": "Sr3MgRu2O9", "space_group": "P-3m1", "property": "orbital make-up of the electronic states", "method": {"name": "r²SCAN, with Löwdin's projections of the states", "program": "our DFT code", "known_error": "In our tests on 61 crystals, our DFT code and VASP agreed within 0.05 eV on a centre and 1 point on a share nine times in ten, but another choice of orbitals often changes a share by 10 to 60% of itself, and typically moves a centre by 0.1 eV, or by 0.3 for an early metal's d and 0.7 for a metal's p."}, "notes": ["Our DFT code projects the states on free atoms' orbitals, made orthogonal by Löwdin's method, and our own script averages over energy, so counts and shares are approximate.", "A shell's centre is the mean energy of the middle 80% of its filled states, over all its element's atoms, and its marks are the means around their 10% and 90% points. Its count includes its share of the bonds, so a formally empty shell has one too.", "What a shell has below the lowest energy that is counted, as in the 2s bands of N, O and F, is left out, so its count can be short.", "Energies are from the valence-band top, and states are counted down to −12 eV. A shell may have gaps between its marks, so its centre is a mean and needn't be a level. Weight in a distant band can pull a mark far out, and the centre too.", "The shares of the highest filled and the lowest empty state are means over any states that are degenerate with them. Those within 0.3 eV can differ, since a flatter band nearby can outweigh that state.", "The rest of the states lies in shells that aren't named, such as most elements' outer s, or in no orbital, as between the atoms. Most metals' empty p shells aren't projected on, so their neighbours' counts and shares take in part of that weight.", "The empty d shell of Sr is projected on for the shares, and not for the counts.", "The d shell of Sr is wide enough to take in part of the neighbours' states, so its weight in the filled states can be too high.", "The remaining notes are on the crystal's structure and ground state.", "r²SCAN can choose the wrong magnetic order, or give one to a crystal that really has none."], "caution": "The crystal's structure or ground state is in some doubt; see the notes after the results.", "values": {"filled_shells": {"Ru 4d": {"electrons_per_atom": 5.6, "centre_eV": -4.47, "lower_mark_eV": -6.6, "upper_mark_eV": -0.3}, "O 2p": {"electrons_per_atom": 5.1, "centre_eV": -2.96, "lower_mark_eV": -5.8, "upper_mark_eV": -0.9}}, "shares_within_0.3_eV_of_the_valence_band_top_percent": {"O 2p": 56, "Ru 4d": 39, "Sr 4d": 3, "the rest": 2}, "shares_within_0.3_eV_of_the_conduction_band_bottom_percent": {"Ru 4d": 61, "O 2p": 31, "Sr 4d": 4, "the rest": 3}, "shares_of_the_highest_filled_state_percent": {"O 2p": 57, "Ru 4d": 39, "Sr 4d": 2, "the rest": 2}, "shares_of_the_lowest_empty_state_percent": {"Ru 4d": 65, "O 2p": 25, "Sr 4d": 6, "the rest": 3}}, "structure": {"cell": {"a": 5.562, "c": 6.815}, "sites": [["Sr", "1a", 0, 0, 0], ["Sr", "2d", "1/3", "2/3", 0.3371], ["Mg", "1b", 0, 0, 0.5], ["Ru", "2d", "1/3", "2/3", 0.8288], ["O", "3e", 0.5, 0, 0], ["O", "6i", 0.1713, 0.8287, 0.6727]], "relaxed_in": "r²SCAN", "starting_structure": "a calculated one from the Alexandria database"}, "ground_state": {"method": "r²SCAN", "program": "our DFT code", "energy_above_hull_meV_per_atom": 0, "magnetic_order": "antiferromagnetic"}, "notes_on_the_results": {"notes": ["The remaining notes are on the crystal's structure and ground state.", "Without a U, the gap in r²SCAN of a compound with moments on an open d shell can be several times too narrow.", "The ground state leaves out spin–orbit coupling, which is strong on Ru, and can change or remove the moments, and with them the order and any gap."]}, "run_times": {"this_property": ["Our DFT code, r²SCAN single point with density of states, 2 runs (15 atoms, 100 k-points, 1,152-point k-mesh for the density of states, spin-polarised): 45 to 50 s each on 16 vCPUs (AMD EPYC).", "Of these, the runs added for the analysis of the shells (methods run: r²SCAN) used 13 vCPU-minutes.", "Of these, the runs added for the analysis of the band edges (methods run: r²SCAN) used 12 vCPU-minutes.", "A calculation may also rest on runs that weren't added for it."]}}